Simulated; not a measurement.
{"step": "CH2N* → CH2* + N*", "face": "D0₂₃-ZrAl₃(110)", "about": "Part of a network of reactions for the thermal atomic layer deposition of ZrAl3 on itself. The slab was cut from the crystal at rev-vdW-DF2's lattice (a = 4.007, c = 17.296 Å), and is 8.6 Å thick, with its lowest 57% of atoms held and Al outermost. In rev-vdW-DF2 it had the lowest surface energy of 26 endings of 5 low-index faces that aren't polar, each in its smallest cell, at chemical potentials midway between those of the film's equilibria with its two neighbouring solids. In rev-vdW-DF2's tests of this slab with Cl, CO and an adatom, a finer k-mesh than the energies' moved an energy of adsorption by up to 0.03 eV (1.9%), a wider cell (where the site was the same) by 0.01 eV (0.7%), and more held layers by 0.05 eV (3.6%), where the percentages are of those energies' mean size. The film is taken to be this form of the crystal, though it may grow in another, or be amorphous.", "method": "Plane-wave PAW DFT in our DFT code. rev-vdW-DF2 made the structures and vibrations, from starts that learned potentials proposed, and r²SCAN+rVV10, optB88-vdW and RPBE are single points on those structures. optB88-vdW is close kin to rev-vdW-DF2, so their agreement shows little, and RPBE has no dispersion, so it binds large fragments too weakly. A star marks what is adsorbed. Each fragment is alone in its cell on a clean face, where a film that grows is crowded and rough. Energies are electronic, with no zero-point energy unless they say so. The slab is Al66Zr18, with its lowest 48 atoms held, in a cell of 1.47 nm² by 22.5 Å, with a dipole correction. Its k-mesh is 2×2 shifted for structures and 3×3 shifted for energies, which are extrapolated from a Gaussian smearing of 0.2 eV. Each energy had a search for lower electronic states. rev-vdW-DF2's also tested for a magnet, and the other methods have spin only where it found one. Wavenumbers are with the slab held still, so by the reduced mass the stretch of a bond to one of its atoms is too low, by up to about half where that atom is much the lighter. Reactants and products are each at their lowest found, and apart, from runs that aren't among those timed here. Atoms count as bonded within 1.22 times the sum of their covalent radii plus 0.1 Å, and hollows of different stacking aren't told apart.", "search": "The learned potential PET-MAD began 18 scans and 40 guesses with the bonds half made, and refined the lowest, which it also tried at 24 other places. Another learned potential climbed from 32 copies of the lowest tops. DFT tried 3 of the lowest paths, and a lower one may exist. Moves between sites and conformers are taken to be faster than the step. One calculator jumped between all these structures, which is the likely cause of any warning on its trajectory's energy.", "known_errors": ["Against 15 barriers of small molecules on Ru, Rh, Ir and NiAl, derived from measurements (three are those of functionals that match molecular beams, one of them RPBE), the mean absolute error was 0.41 eV (46% of the mean size) in rev-vdW-DF2, 0.50 (55%) in r²SCAN+rVV10, 0.35 (39%) in optB88-vdW and 0.16 (18%) in RPBE. On average rev-vdW-DF2 put the 7 from the gas 0.56 eV (77%) too low, the 5 splittings on the surface 0.29 eV (31%) too low and the 3 recombinations 0.28 eV (22%) too high. In rev-vdW-DF2, 29 differences between them of over 0.2 eV (0.87 on average) were 58% off, and 86% had the right sign. So rev-vdW-DF2 missed our pass mark (0.2 eV and 25%, with differences under 50% off and 85% right in sign). RPBE met it. Trends between faces are barely tested. No measured case had a halogen, a precursor or a large ligand, or was on Mo or a silicide.", "A random 162 steps were searched again on PET-MAD alone, about three times as hard and from another seed. In rev-vdW-DF2 its top was over 0.1 eV lower (about 14% of a typical barrier) in 24, and that much higher in 11. Only 10 of the lower ones were converged saddles that lead to the products, and those were at most 0.5 eV lower.", "As a test of the program alone, VASP made r²SCAN+rVV10 single points on the same structures for 1099 steps of smaller fragments without spin. Its barriers differed from our DFT code's by a mean 0.004 eV (0.6% of their mean size), and by at most 0.03."], "outcome": "The top is a saddle that was converged on DFT's forces, with a negative curvature along its mode. DFT relaxations from its two sides gave the structures before and after it. Those could stop at 0.05 eV/Å, so either may be a shelf and no true minimum.", "top_above_the_reactants_eV": {"rev-vdW-DF2": 1.33, "r²SCAN+rVV10": 1.43, "optB88-vdW": 1.25, "RPBE": 1.37, "range": "0.18 eV, 13% of their mean size (0.18 eV without RPBE)"}, "reaction_energy_eV": {"rev-vdW-DF2": -0.58, "r²SCAN+rVV10": -0.7, "optB88-vdW": -0.73, "RPBE": -0.64, "range": "0.15 eV, 23% of their mean size (0.15 eV without RPBE)", "signs": "agree"}, "rates": {"about": "By transition-state theory, at kT/h over the highest in free energy of the top and the two sides, with no tunnelling, diffusion or count of equivalent paths. Where two fragments meet, a constant is per site, and is to be multiplied by both coverages. The adsorbate's atoms vibrate harmonically on a rigid slab, with imaginary modes and those under 50 cm⁻¹ raised to that, which understates the entropy of what is loosely bound.", "°C": [200, 300, 400], "forward": {"rev-vdW-DF2_zero_point_change_to_the_top_eV": -0.09, "rev-vdW-DF2_prefactor_over_the_top_at_300_°C_per_s": "1.2e+13", "log10_rate_constant_per_s": {"rev-vdW-DF2": [-0.2, 2.2, 3.9], "r²SCAN+rVV10": [-1.2, 1.3, 3.1], "optB88-vdW": [0.6, 2.9, 4.5], "RPBE": [-0.7, 1.8, 3.5], "range": [1.8, 1.6, 1.4], "range_without_RPBE": [1.8, 1.6, 1.4]}}, "backward": {"rev-vdW-DF2_zero_point_change_to_the_top_eV": -0.02, "rev-vdW-DF2_prefactor_over_the_top_at_300_°C_per_s": "5.1e+12", "log10_rate_constant_per_s": {"rev-vdW-DF2": [-7.5, -4.0, -1.5], "r²SCAN+rVV10": [-9.8, -5.9, -3.1], "optB88-vdW": [-8.2, -4.6, -2.0], "RPBE": [-8.6, -4.8, -2.2], "range": [2.3, 1.9, 1.6], "range_without_RPBE": [2.3, 1.9, 1.6]}}}, "in_rev-vdW-DF2": {"apart": {"CH2N*": "C to 1 Zr; N to 2 Al and 1 Zr", "CH2*": "C to 2 Al", "N*": "N to 2 Al and 2 Zr"}, "along_the_path": {"before": {"eV_against_the_top_on_the_structures_mesh": -1.32, "parting_C1–N4_Å": 1.4, "bonded": "C to 1 Zr; N to 2 Al and 1 Zr"}, "top": {"eV_against_the_top_on_the_structures_mesh": 0.0, "parting_C1–N4_Å": 2.2, "bonded": "C to 1 Al and 1 Zr; N to 2 Al and 1 Zr"}, "after": {"eV_against_the_top_on_the_structures_mesh": -1.33, "parting_C1–N4_Å": 4.01, "bonded": "C to 2 Al and 1 Zr; N to 2 Al and 1 Zr"}}, "at_the_top": {"bonds_to_the_slab_Å": {"C1–Al(s)": [2.02], "C1–Zr(s)": [2.59], "N4–Al(s)": [1.84, 1.86], "N4–Zr(s)": [2.15]}, "own_bonds_Å": {"C1–H2": 1.1, "C1–H3": 1.1}, "bader_charge_e": -2.64, "bader_charges_e": {"C1": -0.83, "H2": 0.02, "H3": 0.02, "N4": -1.85}, "work_function_eV": {"clean": 4.21, "with_it": 4.22}, "d_band_centre_of_the_bonded_atoms_when_clean_eV": 1.24, "largest_move_of_a_slab_atom_Å": 0.24, "wavenumbers_cm-1": "315i 137 314 399 448 608 643 709 852 1329 2955 3031", "structure_Å": "C1 0.00 0.00 1.12; H2 -0.64 -0.54 1.83; H3 0.99 0.18 1.57; N4 0.90 -1.82 0.28; Zr(s) -0.14 -0.85 -1.33; Al(s) -0.70 1.63 0.16; Al(s) 2.59 -1.27 -0.22; Al(s) 0.29 -3.52 -0.17"}}, "run_times": ["a search for a fragment's poses with the learned potential PET-MAD (88 atoms): 308 s on 16 vCPUs (AMD EPYC).", "a search for a step's saddles with the learned potential PET-MAD (88 atoms): 344 s on 16 vCPUs (Intel Xeon).", "rev-vdW-DF2 search for a saddle and its ends in our DFT code, with the learned potential PET-MAD choosing the steps (88 atoms): 2,070 s on 16 vCPUs (Intel Xeon).", "rev-vdW-DF2 relaxation of a slab in our DFT code (84 atoms): 34 s on 16 vCPUs (Intel Xeon).", "rev-vdW-DF2 single point on a slab in our DFT code, with a search for lower electronic states, 3 runs (84 to 88 atoms): 20 to 641 s each on 16 vCPUs (AMD EPYC, Intel Xeon).", "r²SCAN+rVV10 single point on a slab in our DFT code, with a search for lower electronic states, 2 runs (84 to 88 atoms): 74 to 239 s each on 16 vCPUs (AMD EPYC, Intel Xeon).", "optB88-vdW single point on a slab in our DFT code, with a search for lower electronic states, 2 runs (84 to 88 atoms): 58 to 95 s each on 16 vCPUs (Intel Xeon).", "RPBE single point on a slab in our DFT code, with a search for lower electronic states, 2 runs (84 to 88 atoms): 25 to 38 s each on 16 vCPUs (AMD EPYC, Intel Xeon).", "searches for saddles and their ends with a learned potential, and not DFT (88 atoms): 15 s on one shared H100.", "rev-vdW-DF2 force constants of an adsorbate by finite differences in our DFT code (88 atoms): 210 s on 16 vCPUs (AMD EPYC)."]}